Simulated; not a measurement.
{"formula": "CsLi2Br3", "space_group": "Immm", "property": "orbital make-up of the electronic states", "method": {"name": "r²SCAN+rVV10, with Löwdin's projections of the states", "program": "our DFT code", "known_error": "In our tests on 61 crystals, our DFT code and VASP agreed within 0.05 eV on a centre and 1 point on a share nine times in ten, but another choice of orbitals often changes a share by 10 to 60% of itself, and typically moves a centre by 0.1 eV, or by 0.3 for an early metal's d and 0.7 for a metal's p."}, "notes": ["Our DFT code projects the states on free atoms' orbitals, made orthogonal by Löwdin's method, and our own script averages over energy, so counts and shares are approximate.", "A shell's centre is the mean energy of the middle 80% of its filled states, over all its element's atoms, and its marks are the means around their 10% and 90% points. Its count includes its share of the bonds, so a formally empty shell has one too.", "Energies are from the valence-band top, and states are counted down to −17 eV. A shell may have gaps between its marks, so its centre is a mean and needn't be a level. Weight in a distant band can pull a mark far out, and the centre too.", "The shares of the highest filled and the lowest empty state are means over any states that are degenerate with them. Those within 0.3 eV can differ, since a flatter band nearby can outweigh that state.", "The empty d shell of Cs isn't projected on, so the other atoms' shares take in part of that weight.", "These states are calculated without spin–orbit coupling, which would split Br 4p and Cs 5p.", "The remaining notes are on the crystal's structure and ground state.", "The gap of a halide in r²SCAN+rVV10 is typically 25 to 35% too narrow, by our tests."], "caution": "Some of these results are doubtful; see the notes after them.", "values": {"filled_shells": {"Cs 5p": {"electrons_per_atom": 6.0, "centre_eV": -6.68, "lower_mark_eV": -6.8, "upper_mark_eV": -6.5}, "Br 4p": {"electrons_per_atom": 5.8, "centre_eV": -1.25, "lower_mark_eV": -2.3, "upper_mark_eV": -0.4}}, "shares_within_0.3_eV_of_the_valence_band_top_percent": {"Br 4p": 99, "the rest": 1}, "shares_within_0.3_eV_of_the_conduction_band_bottom_percent": {"Br 4p": 2, "the rest": 98}, "shares_of_the_highest_filled_state_percent": {"Br 4p": 99, "the rest": 1}, "shares_of_the_lowest_empty_state_percent": {"the rest": 100}}, "structure": {"cell": {"a": 4.655, "b": 5.577, "c": 13.09}, "sites": [["Cs", "2a", 0, 0, 0], ["Li", "4i", 0, 0, 0.3076], ["Br", "2c", 0.5, 0.5, 0], ["Br", "4j", 0.5, 0, 0.221]], "relaxed_in": "r²SCAN+rVV10", "starting_structure": "a calculated one from the Materials Project"}, "ground_state": {"method": "r²SCAN+rVV10", "program": "our DFT code", "energy_above_hull_meV_per_atom": 4, "magnetic_order": "none"}, "notes_on_the_results": {"notes": ["The highest energy at which Cs 5p holds most of the states is −6.48 eV, and the next band begins 3.70 eV above that.", "The rest of the states lies in shells that aren't named, such as most elements' outer s, or in no orbital, as between the atoms. At the conduction-band bottom it is so large that the named shells are a poor description. Most metals' empty p shells aren't projected on, so their neighbours' counts and shares take in part of that weight."]}, "run_times": {"this_property": ["Our DFT code, r²SCAN+rVV10 single point with density of states (6 atoms, 6×6×6 k-mesh, 13×13×13 k-mesh for the density of states): 11 s on 16 vCPUs (Intel Xeon)."]}}